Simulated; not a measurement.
{"formula": "Zn2InO2(PO4)", "space_group": "C2/c", "property": "Seebeck coefficient against doping and temperature", "of": {"carriers": "electrons"}, "method": {"name": "Boltzmann equation at a constant relaxation time, on HSE06's bands with spin–orbit coupling, as our own script fitted them to its levels and r²SCAN's", "program": "The DFT code and BoltzTraP2 26.3.1", "known_error": "In our only tests with gaps over 1 eV in r²SCAN, on three oxides and TiCoSb, whose gaps reach 2.2 eV, it fell short of all 14 measured coefficients, typically by a third."}, "notes": ["BoltzTraP2 interpolated the bands from 221 k-points that symmetry leaves distinct, and misses further points near the edges by about 1 meV.", "Each mass is that of one parabolic band with as many electrons and the same conductivity or Seebeck coefficient.", "The values without an axis are for grains of all orientations side by side. In so low a symmetry the axes are the conductivity's principal ones, which are found anew at each doping and temperature.", "While one sign of carrier conducts, the coefficient depends on how the relaxation time changes with energy, and not on its length. The second set of values has scattering in proportion to the density of states, which in doped crystals missed measurements by more, nearly always falling short, and sometimes had the wrong sign.", "The highest power factor is sought among the dopings of 10¹⁷ to 10²¹ per cm³ that give the coefficient the carriers' own sign, and leave the Fermi level within 0.5 eV of the gap.", "Doping only moves the Fermi level in the static crystal's bands, which is crude at 10²¹ per cm³. Phonon drag and polarons are left out, and whether the crystal can be so doped or so heated isn't calculated.", "The remaining notes are on the crystal's structure and ground state.", "The gap in r²SCAN is typically 20 to 30% too narrow, by our tests."], "caution": "Some of these results are doubtful; see the notes after them.", "structure": {"cell": {"a": 11.473, "b": 6.41, "c": 6.545, "beta": 105.05}, "sites": [["Zn", "8f", 0.2326, 0.0837, 0.1397], ["In", "4e", 0, 0.8083, 0.25], ["P", "4e", 0, 0.3308, 0.25], ["O", "8f", 0.039, 0.1817, 0.0942], ["O", "8f", 0.1018, 0.4732, 0.3688], ["O", "8f", 0.1861, 0.1319, 0.8147]], "relaxed_in": "r²SCAN", "starting_structure": "a calculated one from the Alexandria database"}, "values": {"net_doping_per_cm3": [1e+18, 1e+19, 1e+20, 1e+21], "seebeck_coefficient_microvolt_per_K": {"300 K": [-361, -175, -50, null], "600 K": [-450, -257, -95, null], "900 K": [-504, -308, -132, null]}, "seebeck_coefficient_with_scattering_by_density_of_states_microvolt_per_K": {"300 K": [-312, -135, -30, null], "600 K": [-402, -211, -62, null], "900 K": [-454, -259, -92, null]}, "seebeck_coefficient_by_axis_microvolt_per_K": {"best conducting": {"300 K": [-361, -174, -50, null], "600 K": [-450, -257, -95, null], "900 K": [-504, -308, -132, null]}, "second": {"300 K": [-361, -175, -50, null], "600 K": [-451, -257, -95, null], "900 K": [-504, -308, -132, null]}, "third": {"300 K": [-361, -175, -50, null], "600 K": [-450, -257, -95, null], "900 K": [-504, -308, -133, null]}}, "conductivity_over_relaxation_time_1e18_per_ohm_m_s": {"300 K": [0.078, 0.77, 7.3, null], "600 K": [0.076, 0.75, 7.2, null], "900 K": [0.074, 0.73, 7.0, null]}, "conductivity_over_relaxation_time_by_axis_1e18_per_ohm_m_s": {"best conducting": {"300 K": [0.08, 0.79, 7.5, null], "600 K": [0.078, 0.77, 7.3, null], "900 K": [0.076, 0.75, 7.2, null]}, "second": {"300 K": [0.077, 0.77, 7.2, null], "600 K": [0.075, 0.75, 7.1, null], "900 K": [0.073, 0.73, 7.0, null]}, "third": {"300 K": [0.077, 0.76, 7.1, null], "600 K": [0.074, 0.74, 7.0, null], "900 K": [0.072, 0.72, 6.9, null]}}, "fermi_level_above_the_conduction_band_bottom_eV": {"300 K": [-0.04, 0.03, 0.21, null], "600 K": [-0.14, -0.01, 0.2, null], "900 K": [-0.26, -0.07, 0.18, null]}, "conductivity_mass_in_electron_masses": {"300 K": [0.36, 0.36, 0.39, null], "600 K": [0.37, 0.37, 0.39, null], "900 K": [0.38, 0.38, 0.4, null]}, "seebeck_mass_in_electron_masses": {"300 K": [0.36, 0.36, 0.36, null], "600 K": [0.36, 0.36, 0.37, null], "900 K": [0.36, 0.36, 0.37, null]}, "highest_power_factor_over_relaxation_time_1e10_W_per_m_K2_s": {"300 K": 2.5, "600 K": 6.8, "900 K": 12}, "doping_at_that_power_factor_per_cm3": {"300 K": 2e+19, "600 K": 5e+19, "900 K": 1e+20}, "seebeck_coefficient_at_that_power_factor_microvolt_per_K": {"300 K": -129, "600 K": -131, "900 K": -135}, "gap_of_these_bands_eV": 4.07}, "ground_state": {"method": "r²SCAN", "program": "dft", "energy_above_hull_meV_per_atom": 36, "magnetic_order": "none"}, "notes_on_the_results": {"notes": ["The bands are r²SCAN's, corrected by a fit to HSE06's own levels at 38 k-points. Near the edges the fit misses a point that is left out of it by about 6 meV, on average.", "The bands have a gap of 4.07 eV, against a gap of 2.80 eV in r²SCAN with spin–orbit coupling.", "Within 0.3 eV of their bottom, the conduction bands have minima at Γ (one valley).", "A null Seebeck coefficient at one doping is where the Fermi level would lie over 0.5 eV beyond the gap, which wasn't calculated."]}, "run_times": {"this_property": ["r²SCAN+SOC single point with band energies, 6 runs (20 atoms, 48 k-points): from 15 s (bands at 48 k-points) to 54 s (bands at 75 k-points) on 16 vCPUs, summing to 3.0 min.", "Gaussian-process model of a hybrid's correction to the bands, 3 runs: 2 s each on 4 vCPUs (Intel Xeon), summing to 6 s.", "HSE06+SOC single point with band energies, 2 runs (20 atoms, 18 k-points, light settings): 3.4 min (bands at 12 k-points) and 3.4 min (bands at 18 k-points) on 16 vCPUs (Intel Xeon).", "BoltzTraP2, band interpolation and Boltzmann transport (20 atoms, 11 bands, 221 irreducible k-points): 5 s on 4 vCPUs (Intel Xeon).", "BoltzTraP2, band interpolation and search for valleys (20 atoms, 11 bands, 221 irreducible k-points): 2 s on 4 vCPUs (Intel Xeon).", "Together these used 2.6 vCPU-hours."]}}